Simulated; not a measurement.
{"formula": "Ca3In2Ge3", "space_group": "Cmcm", "property": "electric field gradients and quadrupole couplings", "method": {"name": "r²SCAN", "program": "dft", "known_error": "In our tests on 74 crystals, 83 quadrupole couplings of various elements lay typically 10% from the measured ones, and within 25% four times in five, though small ones can be far off."}, "notes": ["The gradients are for atoms at rest. Vzz is the tensor's principal value of largest size. A coupling is the size of eQVzz/h, for the isotope's tabulated quadrupole moment Q (Stone, IAEA, INDC(NDS)-0833, 2021). A site's number counts its element's sites in the structure's order.", "Spin–orbit coupling is left out, which can move the gradients at and beside In. In our tests it moved some heavy elements' by next to nothing, and Bi's in Bi₂Se₃ by over half."], "caution": "Some of these results are doubtful; see the notes after them.", "values": {"sites": {"Ca1": {"Vzz_1e21_V_per_m2": -2.19, "asymmetry": 0.78, "isotope": "43Ca", "quadrupole_coupling_size_MHz": 2.16, "highest_NQR_line_MHz": 0.433}, "Ca2": {"Vzz_1e21_V_per_m2": 2.32, "asymmetry": 0.28, "isotope": "43Ca", "quadrupole_coupling_size_MHz": 2.29, "highest_NQR_line_MHz": 0.486}, "In": {"Vzz_1e21_V_per_m2": 3.88, "asymmetry": 0.57, "Vzz_axis": "towards a neighbouring Ge", "isotope": "115In", "quadrupole_coupling_size_MHz": 72.4, "highest_NQR_line_MHz": 11.7}, "Ge1": {"Vzz_1e21_V_per_m2": -14.1, "asymmetry": 0.06, "isotope": "73Ge", "quadrupole_coupling_size_MHz": 66.9, "highest_NQR_line_MHz": 11.2}, "Ge2": {"Vzz_1e21_V_per_m2": 5.22, "asymmetry": 0.82, "isotope": "73Ge", "quadrupole_coupling_size_MHz": 24.7, "highest_NQR_line_MHz": 3.89}}}, "structure": {"cell": {"a": 4.431, "b": 11.889, "c": 15.048}, "sites": [["Ca", "4c", 0, 0.1647, 0.25], ["Ca", "8f", 0, 0.4429, 0.1156], ["In", "8f", 0, 0.2571, 0.5952], ["Ge", "4c", 0, 0.8768, 0.25], ["Ge", "8f", 0, 0.1129, 0.0508]], "relaxed_in": "r²SCAN", "starting_structure": "a guess, made by putting other elements into a known structure and scaling its cell"}, "ground_state": {"method": "r²SCAN", "program": "dft", "energy_above_hull_meV_per_atom": 92, "magnetic_order": "none"}, "notes_on_the_results": {"notes": ["By Löwdin's projections, In's p orbital along the axis of Vzz holds 0.65 electrons, and the two across it 0.72 each on average. These counts move charge from anions to cations, so they compare only between sites with like neighbours, and to about 0.03 electron. In our tests an imbalance of under 0.2 electron followed the gradient poorly.", "At Ca1, Ca2, Ge1 and Ge2, a coarser mesh of k-points may change the gradient by up to a quarter, or by 0.04 × 10²¹ V/m² where it is small.", "Where the asymmetry is near 1, Vzz's sign and axis say little."]}, "run_times": {"this_property": ["r²SCAN single point with electric field gradients, 2 runs (16 atoms): 28 s (288 k-points) and 35 s (480 k-points) on 16 vCPUs (Intel Xeon).", "r²SCAN single point (16 atoms, 288 k-points): 27 s on 16 vCPUs (Intel Xeon).", "Together these used 24 vCPU-minutes."]}}